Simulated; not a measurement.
{"formula": "Bi2P4O13", "space_group": "C2/c", "property": "surface energy and band edges", "of": {"face": "(2 0 -1)", "termination": "O, with O at 0.20 Å and 2 O at 0.36 Å beneath it as cut"}, "method": {"name": "r²SCAN on a slab, with HSE06 for the band edges that are marked so", "program": "dft", "known_error": "In our tests on ten faces, ionisation energies were on average 0.4 eV off in HSE06 and 0.8 in r²SCAN, and up to 1.1 and 1.7 too low (MgO), and seven faces' affinities 0.3 and 0.4 eV off on average, and up to 0.9 and 1.2; the surface energy is untested."}, "notes": ["The cut parts groups that share a corner in the crystal, and leaves the bridging O on only one of them. Such a face may bond again in a way that wasn't found, and lie much lower.", "The band edges are the crystal's own, and leave out the face's states in the gap.", "The cut breaks 6.7 Bi–O (2.21 to 2.66 Å) and 2.2 P–O (1.58 Å) bonds per nm², besides 2.2 Bi–O (2.76 Å) contacts, for the two new faces together.", "The slab is bare and stoichiometric. A learned potential (PET-OMat) chose its cut and starting positions, from which r²SCAN relaxed it, with its middle held. A reconstruction may have been missed.", "The remaining notes are on the crystal's structure and ground state.", "With spin–orbit coupling a gap in r²SCAN is usually too narrow, so it needn't be nearer the real one than the gap without."], "caution": "Some of these results are doubtful; see the notes after them.", "values": {"surface_energy_J_per_m2": 0.66, "ionisation_energy_eV": 8.73, "electron_affinity_eV": 3.36, "ionisation_energy_hse06_eV": 9.51, "electron_affinity_hse06_eV": 3.18, "gap_at_face_eV": 4.33, "filled_surface_states_above_valence_top_eV": 0.79, "empty_surface_states_below_conduction_bottom_eV": 0.26, "tensile_surface_stress_averaged_over_directions_N_per_m": -0.4, "outer_atoms_move_out_from_slab_middle_A": {"O": -0.41}}, "structure": {"cell": {"a": 12.035, "b": 6.906, "c": 13.291, "beta": 106.4}, "sites": [["Bi", "8f", 0.1963, -0.0003, 0.0597], ["P", "8f", 0.0105, 0.3569, 0.3632], ["P", "8f", 0.2303, 0.4942, 0.1592], ["O", "4e", 0, 0.267, 0.25], ["O", "8f", 0.0018, 0.1941, 0.4343], ["O", "8f", 0.0966, 0.4994, 0.1569], ["O", "8f", 0.112, 0.4926, 0.3935], ["O", "8f", 0.1999, 0.0061, 0.7272], ["O", "8f", 0.2476, 0.1802, 0.9025], ["O", "8f", 0.249, 0.3276, 0.5988]], "relaxed_in": "r²SCAN", "starting_structure": "a measured one from the Crystallography Open Database", "slab": {"atoms": 114, "thickness_A": 17.8, "surface_cell": {"a": 6.91, "b": 13.4, "gamma": 75.1}}}, "ground_state": {"method": "r²SCAN", "program": "dft", "energy_above_hull_meV_per_atom": 0, "magnetic_order": "none"}, "notes_on_the_results": {"notes": ["Relaxing moves O atoms by up to 1.3 Å, so the values are of a face that has rearranged, and may no longer end as it was cut.", "The surface energy isn't converged with thickness: a thinner slab gives 0.6 J/m².", "The surface stress isn't converged with thickness: a thinner slab gives -0.1 N/m.", "The values leave out spin–orbit coupling, which takes the crystal's gap from 5.37 to 4.37 eV, and can move both band edges.", "The remaining notes are on the crystal's structure and ground state.", "Without spin–orbit coupling, a wide gap in r²SCAN of an oxide of Bi is typically within about 10% of the measured edge of absorption."]}, "run_times": {"this_property": ["The learned potential PET-OMat, first guess at the structure, which DFT may not use (38 atoms): 14 s on 4 vCPUs (AMD EPYC).", "The learned potential PET-OMat, screening and relaxations of candidate slabs, 3 runs (at most 128 atoms): from 2.5 min (1 face) to 16 min (13 faces) on 16 vCPUs (AMD EPYC), summing to 23 min.", "r²SCAN relaxation in a fixed cell, 6 runs (cell with vacuum): from 20 s (38 atoms, 9 k-points, 9 steps) to 73 s (114 atoms, 6 k-points, 9 steps) on 16 vCPUs (AMD EPYC), summing to 5.2 min.", "r²SCAN single point, 10 runs: from 10 s (38 atoms, 30 k-points) to 34 s (114 atoms, 6 k-points, cell with vacuum) on 16 vCPUs (AMD EPYC), summing to 3.2 min.", "r²SCAN single point, 2 runs (38 atoms): 14 s (4 k-points, cell with vacuum) and 17 s (18 k-points) on 4 vCPUs (AMD EPYC).", "r²SCAN single point with band energies, 3 runs (cell with vacuum): from 50 s (76 atoms, 9 k-points, bands at 20 k-points) to 86 s (114 atoms, 6 k-points, bands at 17 k-points) on 16 vCPUs (AMD EPYC), summing to 3.5 min.", "r²SCAN single point with band energies (38 atoms, 15 k-points, bands at 1 k-point): 16 s on 4 vCPUs (AMD EPYC).", "HSE06 single point with band energies (38 atoms, 15 k-points, bands at 5 k-points): 53 s on 16 vCPUs (AMD EPYC).", "HSE06 single point, 3 runs (cell with vacuum): from 31 s (38 atoms, 4 k-points) to 45 s (76 atoms, 2 k-points) on 16 vCPUs (AMD EPYC), summing to 2.0 min.", "Together these used 10 vCPU-hours.", "These runs were for 3 cuts of its faces together."]}}